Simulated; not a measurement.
{"material": "amorphous Al₆₅Ta₃₅ oxide", "nominal_atomic_percent": {"Al": 22.81, "O": 64.91, "Ta": 12.28}, "how_its_cells_were_made": "The learned potential PET-MAD-S 1.6 cooled 6 melts of about 98 atoms (starting temperature 3900 to 4300 K) at 87 to 94 K/ps, with its pressure corrected to DFT's, to 45% of their starting temperature, and then to 300 K in a few ps. VASP, in r²SCAN+rVV10 without spin, then relaxed each glass's atoms and volume at 0 K. Springs kept the hot anions from pairing. So fast a quench leaves more disorder than a real glass has, and the composition may really crystallise or unmix.", "cells": 6, "density": {"method": "The volume that VASP's r²SCAN+rVV10 gave after the learned potential's quench.", "known_error": "It was 4% from the measured density (root mean square) in 45 oxide glasses and dense films.", "g_per_cm3": 5.26}, "thermal_conductivity": {"method": "Calculated by the harmonic theory of Allen and Feldman, in r²SCAN+rVV10 without spin, by our plane-wave PAW DFT code. That relaxed each cell's atoms again at its volume, to 0.003 eV/Å, and found its force constants by perturbation theory, at 500 eV and Γ. They were interpolated to 4×4×4 wavevectors, with the long-ranged forces of the Born charges. A mode's diffusivity sums its couplings to the others by the heat flux, and we gave that sum's delta function a Gaussian's standard deviation of 1.3 to 1.4 meV, which is four spacings of the lower half of the modes. The modes have Bose–Einstein statistics, and the structure is frozen at every temperature. Anharmonicity, the long free paths of sound waves, any electrons' heat and a film's interfaces are left out.", "known_error": "It usually reads low, and it failed its check on films. For about 55 bulk oxide glasses at room temperature, it gave a median 0.8 of the measured value, and 0.65 to 1.1 for eight in ten. About a quarter of those were measured as diffusivities, which we multiplied by our own heat capacities. For 19 oxide and nitride films the median was 0.8 too, but that range was 0.5 to 1.6, and it predicted the changes between one laboratory's films no better than assuming none. In–Zn and In–Ga–Zn oxides read 0.45 to 0.75, and no oxide of Hf or Zr could be checked. Other temperatures are nearly unchecked, and the cold values can be much lower still, as Si₃N₄'s was at 100 K.", "numerical_tests": "In tests on three to fourteen oxide cells each, other k-points, a higher cutoff or HSE06 moved the value at 300 K by under 2%. Twice the atoms moved Al₂O₃'s by 2%, and SiO₂'s by −1 ± 8%. VASP's force constants, with our own sum, agreed within 3% in two cells.", "at_300_k_w_per_m_k": 0.841, "its_standard_error_over_the_cells": 0.01, "by_cell_at_300_k_w_per_m_k": {"1": 0.86, "2": 0.877, "3": 0.831, "4": 0.862, "5": 0.802, "6": 0.816}, "thermal_diffusivity_at_300_k_mm2_per_s": 0.365, "by_temperature_w_per_m_k": {"100 K": 0.36, "150 K": 0.534, "200 K": 0.667, "250 K": 0.767, "300 K": 0.841, "400 K": 0.94, "500 K": 0.998, "600 K": 1.03}}, "minimum_thermal_conductivity": {"method": "Cahill and Pohl's formula, for comparison, with the speeds of sound from Voigt's averages of VASP's r²SCAN+rVV10 elastic constants. For those a learned potential proposed how the ions follow a strain.", "known_error": "For about 75 oxides and nitrides, the value at 300 K was a median 1.0 times the measured one, and 0.7 to 1.6 for eight in ten. Such cells' Young's moduli average about a fifth under the measured ones, so the speeds are probably a tenth low.", "longitudinal_and_transverse_speeds_km_per_s": [5.46, 3.0], "at_300_k_w_per_m_k": 1.0, "at_high_temperature_w_per_m_k": 1.2}, "thermodynamics": {"method": "Our harmonic sums over the same r²SCAN+rVV10 modes of our DFT code, at constant volume.", "known_error": "They weren't checked against measurements. They leave out anharmonicity, expansion, the glass transition and the configurational entropy.", "heat_capacity_j_per_g_k": {"100 K": 0.155, "150 K": 0.248, "200 K": 0.327, "250 K": 0.39, "300 K": 0.439, "400 K": 0.506, "500 K": 0.547, "600 K": 0.573}, "vibrational_entropy_at_300_k_j_per_k_and_mole_of_atoms": 16.2, "zero_point_energy_mev_per_atom": 83.1}, "vibrations": {"method": "Our sums over the same harmonic r²SCAN+rVV10 modes and Allen–Feldman diffusivities of our DFT code, with the cells pooled. A participation ratio is 1 where all atoms share a mode's energy equally.", "known_error": "They weren't checked against measurements. In four cells of various glasses, VASP's wavenumbers agreed within about 5 cm⁻¹ (root mean square). So small a cell describes the lowest band poorly, and overstates a localised mode's participation ratio.", "columns": ["per cent of the modes", "their mean diffusivity in mm²/s", "per cent of the conductivity at 300 K", "their mean participation ratio at Γ", "per cent of the infrared intensity at Γ, by the Born charges of every cell"], "by_wavenumber_per_cm": {"0 to 100": [6.5, 0.589, 15.2, 0.17, 0.4], "100 to 200": [13.0, 0.389, 19.5, 0.32, 2.4], "200 to 300": [15.1, 0.417, 22.4, 0.43, 7.2], "300 to 400": [14.2, 0.376, 17.1, 0.44, 10.0], "400 to 500": [11.6, 0.292, 9.4, 0.38, 11.9], "500 to 600": [11.2, 0.248, 6.5, 0.32, 15.0], "600 to 700": [9.4, 0.234, 4.2, 0.27, 20.8], "700 to 800": [7.2, 0.254, 2.7, 0.22, 16.3], "800 to 900": [6.3, 0.265, 2.0, 0.19, 9.6], "900 to 1000": [4.5, 0.216, 0.9, 0.13, 5.0], "1000 to 1100": [1.2, 0.105, 0.1, 0.04, 1.3]}}, "dielectric_response": {"method": "Perturbation theory in r²SCAN+rVV10 by our DFT code, on a shifted 2×2×2 mesh, with the ions' part from the harmonic modes at Γ. One soft mode can dominate that part in a cell, so these are medians over every cell.", "known_error": "These weren't themselves checked against measurements. In 356 oxide cells both constants were a median 2% above those of a method in VASP, whose static constant erred by about 25% against measured oxides. That one was 1.6 to 1.8 times too high for five of nine films with much La or Zr, and only 0.4 to 0.6 of the four highest measured constants, those of Nb₂O₅, SrTa₂O₆, LaLuO₃ and a bismuth borate.", "electronic_dielectric_constant": 3.33, "static_dielectric_constant": 10.7, "mean_born_charges_e": {"Al": 3.0, "O": -2.04, "Ta": 5.19}}, "run_times": ["r²SCAN+rVV10 relaxation, perturbation theory with a field and Allen–Feldman sums in our DFT code, 6 runs (97 to 102 atoms): 395 to 425 s each on 16 vCPUs (AMD EPYC)."]}